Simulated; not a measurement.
{"formula": "Zr5Co4Zn", "space_group": "P4/mmm", "property": "Bader charges", "method": {"name": "r²SCAN, with Bader's analysis of the density", "program": "our DFT code", "known_error": "In our tests on over 100 crystals, our DFT code's and VASP's mean charges of an element differed by 0.01 e in the median, and by about 0.3 e at most, in perchlorates, where our DFT code's match a calculation with all the electrons."}, "notes": ["Sites are numbered by element in the order of the structure's list, and are given only where an element's atoms differ by 0.05 e or more.", "A Bader charge is not an oxidation state: in a salt it's usually smaller, and in an alloy it also counts how the atoms share the space.", "Our own script averages the atoms' charges, and gives any maximum of the density on a bond between two like atoms of a non-metal or metalloid to those atoms.", "Electrons between the atoms, as in an electride, count as an atom's unless the density has a maximum there.", "The remaining notes are on the crystal's structure and ground state.", "r²SCAN puts the magnetic metals Cr, Fe and Co too low in energy beside many of their compounds, so one that has been made can seem unstable, most of all where that element is among its competing phases.", "r²SCAN can give a metal moments that are too large, or that the real one lacks, and can choose the wrong order."], "values": {"mean_charges_e": {"Zr": 1.3, "Co": -1.35, "Zn": -1.09}, "charges_of_unlike_sites_e": {"Zr1": 1.36, "Zr2": 1.35, "Zr3": 1.22}, "mean_basin_volumes_Å3": {"Zr": 14.9, "Co": 18.8, "Zn": 19.5}}, "structure": {"cell": {"a": 3.22, "c": 16.311}, "sites": [["Zr", "1a", 0, 0, 0], ["Zr", "2g", 0, 0, 0.1964], ["Zr", "2g", 0, 0, 0.3929], ["Co", "2h", 0.5, 0.5, 0.0978], ["Co", "2h", 0.5, 0.5, 0.2954], ["Zn", "1d", 0.5, 0.5, 0.5]], "relaxed_in": "r²SCAN", "starting_structure": "a calculated one from the Alexandria database"}, "ground_state": {"method": "r²SCAN", "program": "our DFT code", "energy_above_hull_meV_per_atom": 7, "magnetic_order": "antiferromagnetic"}, "run_times": {"this_property": ["Our DFT code, r²SCAN single point with Bader charges (20 atoms, 242 k-points, spin-polarised): 55 s on 16 vCPUs (AMD EPYC)."]}}